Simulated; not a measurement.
{"series": "Knocking F, kicked with any ligands of its own, off bare monoclinic HfO₂(-111), along the normal, after a modification (added HF)", "what_changes": "the coverage, and with it the site", "about": "These values are gathered from the members' own records, and the series may have further members that aren't given here. A pair of members is compared in the methods that have both. The methods disagree on it if two put it in opposite orders, each by more than any stated margin, and it's otherwise too close to tell if one is within that margin. Signs are counted likewise. A percentage is null where the mean size is within the margin. Agreement between methods doesn't show that they're right.", "quantities": [{"quantity": "the least kick that takes it off, in eV", "methods_and_checks": ["Molecular dynamics in r²SCAN in VASP, on few k-points, with each threshold found to within 3%. Where surfaces are compared, each has one site, chosen for its few bonds to the host, and beside a foreign atom if any is. It needn't be the easiest site. A group's atoms all get the same velocity, and the threshold for a recoil of just one of them could be quite different. A sample was searched again in other functionals. Three thresholds in r²SCAN were checked against electron-beam damage. A threshold's largest part is the energy to free an atom, which was checked by 24 elements' cohesive energies, without zero-point or spin–orbit terms. In r²SCAN those are a mean of 0.36 eV (6%) off, and the differences between elements 0.51 eV (25%), of which 94% have the right sign. The three thresholds meet the marks that were set beforehand, and those differences miss theirs, of 20%. Neither check has a surface of this sort, so it's unchecked."], "members": [{"member": "1 in the cell, or 0.8 per nm²: F from atom 109, with 2 bonds to Hf", "note": "Its own record lists doubts.", "r²SCAN": 8.39}, {"member": "2 in the cell, or 1.5 per nm²: F from atom 108, with 1 bond to Hf", "note": "Its own record lists doubts.", "r²SCAN": 7.83}]}, {"quantity": "the frozen removal energy, in eV", "methods_and_checks": ["In VASP, on few k-points. The energy to take the kicked atoms far away with every atom frozen, theirs and the slab's, as single points on the r²SCAN structure. The slab and the free atoms are each neutral, and each the lowest that a few starting spins led to. The other methods start from r²SCAN's electronic states, and only rVV10 has long-range dispersion. Nothing relaxes, so it's more than a desorption energy. It can't be measured."], "members": [{"member": "1 in the cell, or 0.8 per nm²: F from atom 109, with 2 bonds to Hf", "note": "Its own record lists doubts.", "r²SCAN": 7.5, "r²SCAN+rVV10": 7.58, "PBEsol": 7.73, "RPBE": 7.0, "HSE06": 7.27}, {"member": "2 in the cell, or 1.5 per nm²: F from atom 108, with 1 bond to Hf", "note": "Its own record lists doubts.", "r²SCAN": 7.25, "r²SCAN+rVV10": 7.3, "PBEsol": 7.51, "RPBE": 6.9, "HSE06": 7.07}], "agreement": {"margin": 0.1, "all methods": {"on_each_member's_sign": {"agree": 2, "disagree": 0}, "on_each_pair's_order": {"agree": 0, "disagree": 0, "too_close_to_tell": 1}}, "r²SCAN+rVV10 against r²SCAN": {"on_each_member's_sign": {"agree": 2, "disagree": 0}, "on_each_pair's_order": {"agree": 1, "disagree": 0}, "mean_difference": 0.065, "mean_absolute_difference_as_percent_of_the_mean_size": 0.9, "mean_absolute_difference_in_changes_between_members_as_percent_of_their_mean_size": 12.0}, "PBEsol against r²SCAN": {"on_each_member's_sign": {"agree": 2, "disagree": 0}, "on_each_pair's_order": {"agree": 1, "disagree": 0}, "mean_difference": 0.245, "mean_absolute_difference_as_percent_of_the_mean_size": 3.3, "mean_absolute_difference_in_changes_between_members_as_percent_of_their_mean_size": 12.0}, "RPBE against r²SCAN": {"on_each_member's_sign": {"agree": 2, "disagree": 0}, "on_each_pair's_order": {"agree": 0, "disagree": 0, "too_close_to_tell": 1}, "mean_difference": -0.425, "mean_absolute_difference_as_percent_of_the_mean_size": 5.8, "mean_absolute_difference_in_changes_between_members_as_percent_of_their_mean_size": 60.0}, "HSE06 against r²SCAN": {"on_each_member's_sign": {"agree": 2, "disagree": 0}, "on_each_pair's_order": {"agree": 1, "disagree": 0}, "mean_difference": -0.205, "mean_absolute_difference_as_percent_of_the_mean_size": 2.8, "mean_absolute_difference_in_changes_between_members_as_percent_of_their_mean_size": 20.0}}}]}